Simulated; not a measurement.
{"formula": "Zr2TaC3", "space_group": "Pnma", "property": "optical response and colour of a metal", "method": {"name": "r²SCAN", "program": "dft", "known_error": "In our tests on 21 metals, its reflectance near 633 nm missed the measured one by 4 percentage points in the median, but by 19 to 28 in copper, TiN and AuAl₂, and in an earlier test by 38 in VN."}, "notes": ["The spectrum is that of independent particles, without local fields or spin–orbit coupling. The free electrons' damping isn't calculated, but taken as 0.1 eV. The transitions between bands are smeared by 0.1 eV, and their lifetimes, which would smooth peaks and dips, are left out.", "A reflectance is a flat surface's at normal incidence, and the colour is that of its mirror reflection in daylight. They and ε are means over polarisations. The film is free-standing and has that mean ε, and the sunlight is AM1.5G. The sphere is far smaller than the wavelength, and a value for a range is a mean over photon energy. The dip is the lowest clear local minimum from 390 to 750 nm, and its place is only rough.", "The lowest plasmon is taken as the first energy at which ε₁ rises through zero with an ε₂ under 2, or under 5 if that zero is sharp. The strongest peak of energy loss can lie far higher. Over 8 eV ε₁ often grazes zero, so the plasmon can be many eV wide, and another zero could have counted. Its energy hasn't been tested against measurement."], "structure": {"cell": {"a": 6.532, "b": 4.621, "c": 9.795}, "sites": [["Zr", "4c", 0.1242, 0.25, 0.2489], ["Zr", "4c", 0.1268, 0.25, 0.9166], ["Ta", "4c", 0.1248, 0.25, 0.5833], ["C", "4c", 0.3666, 0.25, 0.4209], ["C", "4c", 0.3753, 0.25, 0.7499], ["C", "4c", 0.3815, 0.25, 0.0798]], "relaxed_in": "r²SCAN", "starting_structure": "a guess, made by putting other elements into a known structure and scaling its cell"}, "values": {"unscreened_plasma_energy_of_free_electrons_eV": 5.02, "least_unscreened_plasma_energy_over_polarisations_eV": 4.9, "polarisation_of_plasmon_and_onset": "none, as they are those of the mean ε", "lowest_plasmon_eV": 17.23, "interband_onset_eV": null, "reflectance_percent": {"450 nm": 39, "550 nm": 35, "633 nm": 29, "650 nm": 28}, "permittivity_at_633_nm": {"ε1": 6.9, "ε2": 6.4}, "dip_in_reflectance": {"wavelength_nm": 720, "reflectance_percent": 26}, "interband_ε2": {"0.5 eV": 28, "0.75 eV": 11, "1 eV": 6.7, "1.25 eV": 5.4, "1.5 eV": 5.1, "2 eV": 6.3, "3 eV": 12, "5 eV": 12}, "colour_CIELAB": {"L*": 65, "a*": -4, "b*": -5, "C*": 7}, "sunlight_absorbed_by_an_opaque_piece_percent": 51, "daylight_through_a_10_nm_film_percent": 42, "width_of_hyperbolic_range_eV": 0.0, "absorption_of_a_small_sphere_in_water_um2_per_um3": {"400 to 700 nm": 11, "700 to 1350 nm": 14}, "mean_interband_ε2_from_800_to_2500_nm": 8.9}, "ground_state": {"method": "r²SCAN", "program": "dft", "energy_above_hull_meV_per_atom": 21, "magnetic_order": "none"}, "notes_on_the_results": {"notes": ["The free electrons' plasma energy is 5.02 eV (4.9 along a, 5.2 along b and 5.0 along c). The mean ε₁ first rises through zero at 1.53 eV, but with an ε₂ of 5.8 that is too damped to count as a plasmon. The lowest zero that is sharp, or has little loss, is the plasmon at 17.23 eV.", "Up to 8 eV, the mean ε₂ of the transitions between bands has a local peak of 14 at 4.6 eV. It is already over 1 at 0.3 eV, the lowest energy that is looked at, so no onset is given. A clear window, in which it stays under 1 just above the plasmon, is looked for only where the plasmon lies under 5 eV.", "Between 0.5 and 5 eV, a small sphere of it in water absorbs with its most prominent peak at 1.42 eV, where its cross-section for each volume is 25 μm² per μm³ and ε is −2.7 + 5.8i for the polarisation that absorbs most. By 5 eV that cross-section has risen further, to 41. The sphere's plasmon needs ε₁ near −3.5 and a small ε₂.", "From 7.42 eV to 8 eV, the highest that is looked at, ε₁ is negative for one polarisation and positive for another, and that is the widest of several such stretches. But to count as hyperbolic it has to be larger in size than ε₂ in both, and no such range is 0.05 eV wide. Within that stretch it comes nearest at 7.88 eV, where ε is −0.33 + 7.3i along a, 0.26 + 7.4i along b and −0.40 + 7.2i along c.", "The remaining notes are on the crystal's structure and ground state.", "The crystal lies 21 meV per atom above another structure of this formula, one from our own calculations in space group C2/m."]}, "run_times": {"this_property": ["r²SCAN single point with independent-particle optics (24 atoms, 210 k-points, 154 empty bands, k·p interpolation between the k-points): 67 min on 16 vCPUs (AMD EPYC)."]}}